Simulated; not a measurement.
{"formula": "CsPb2F7", "space_group": "Cmmm", "property": "orbital make-up of the electronic states", "method": {"name": "r²SCAN, with Löwdin's projections of the states", "program": "our DFT code", "known_error": "In our tests on 61 crystals, our DFT code and VASP agreed within 0.05 eV on a centre and 1 point on a share nine times in ten, but another choice of orbitals often changes a share by 10 to 60% of itself, and typically moves a centre by 0.1 eV, or by 0.3 for an early metal's d and 0.7 for a metal's p."}, "notes": ["Our DFT code projects the states on free atoms' orbitals, made orthogonal by Löwdin's method, and our own script averages over energy, so counts and shares are approximate.", "A shell's centre is the mean energy of the middle 80% of its filled states, over all its element's atoms, and its marks are the means around their 10% and 90% points. Its count includes its share of the bonds, so a formally empty shell has one too.", "What a shell has below the lowest energy that is counted, as in the 2s bands of N, O and F, is left out, so its count can be short.", "Energies are from the Fermi level, and states are counted down to −12 eV, or −17 for Cs 5p and Pb 6s. A shell may have gaps between its marks, so its centre is a mean and needn't be a level. Weight in a distant band can pull a mark far out, and the centre too.", "Densities of states are of both spins, and are converged to about 5%, except beside narrow peaks and in dips. Those at the Fermi level are averaged over about 0.1 eV, so beside a steep edge they take in its tail.", "The empty d shell of Cs isn't projected on, though those of Ca, Sr and Ba are. So the other atoms' figures take in part of that weight, and can read up to about a fifth higher than they would beside one of those three.", "The rest of the states lies in shells that aren't named, such as most elements' outer s, or in no orbital, as between the atoms. Most metals' empty p shells aren't projected on, so their neighbours' counts and shares take in part of that weight.", "These states are calculated without spin–orbit coupling, which would split Cs 5p and Pb 6p."], "caution": "The crystal's structure or ground state is in some doubt; see the notes after the results.", "values": {"filled_shells": {"Cs 5p": {"electrons_per_atom": 6.0, "centre_eV": -6.64, "lower_mark_eV": -6.8, "upper_mark_eV": -5.6}, "Pb 6s": {"electrons_per_atom": 1.4, "centre_eV": -5.97, "lower_mark_eV": -8.8, "upper_mark_eV": -0.3}, "Pb 6p": {"electrons_per_atom": 0.7, "centre_eV": -4.99, "lower_mark_eV": -6.1, "upper_mark_eV": -3.7}, "F 2p": {"electrons_per_atom": 5.6, "centre_eV": -3.88, "lower_mark_eV": -5.8, "upper_mark_eV": -3.0}}, "states_at_the_fermi_level_per_eV_per_atom": 0.24, "mean_states_per_eV_per_atom_in_ranges_from_the_fermi_level": {"−1.5 to 0 eV": 0.12, "−0.3 to 0 eV": 0.21, "0 to 0.3 eV": 0.24, "0 to 1.5 eV": 0.13}, "shares_at_the_fermi_level_percent": {"F 2p": 49, "Pb 6s": 45, "Pb 6p": 3, "the rest": 4}, "states_at_the_fermi_level_per_eV_per_atom_of_its_element": {"Pb 6s": 0.52, "Pb 6p": 0.031, "F 2p": 0.17}}, "structure": {"cell": {"a": 7.203, "b": 11.738, "c": 4.475}, "sites": [["Cs", "2a", 0, 0, 0], ["Pb", "4j", 0, 0.3082, 0.5], ["F", "2c", 0.5, 0, 0.5], ["F", "4i", 0, 0.2986, 0], ["F", "8q", 0.1874, 0.1482, 0.5]], "relaxed_in": "r²SCAN", "starting_structure": "a calculated one from the Alexandria database"}, "ground_state": {"method": "r²SCAN", "program": "our DFT code", "energy_above_hull_meV_per_atom": 85, "magnetic_order": "none"}, "notes_on_the_results": {"notes": ["Within 1.5 eV of the Fermi level the density of states, per eV and atom and averaged over about 0.1 eV, is highest (0.24) at +0.10 eV. It stays above half of that from −0.47 to +0.62 eV. Within 1.5 eV of the Fermi level it is lowest (0.020) at the upper end of that range.", "The remaining notes are on the crystal's structure and ground state.", "In our runs, under 1% of the halogen-rich crystals that began from a measured structure were metals without moments. So the real crystal may distort, split its valences or take moments, and have a gap, though HSE06 seldom opened one in such a metal's own structure."]}, "run_times": {"this_property": ["Our DFT code, r²SCAN single point with density of states (10 atoms, 288 k-points, 1,815-point k-mesh for the density of states): 24 s on 16 vCPUs (Intel Xeon)."]}}